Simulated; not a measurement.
{"formula": "SnGeTe2", "space_group": "R3m", "property": "electric field gradients and quadrupole couplings", "method": {"name": "r²SCAN+rVV10", "program": "dft", "known_error": "In our tests on 74 crystals, 83 quadrupole couplings of various elements lay typically 10% from the measured ones, and within 25% four times in five, though small ones can be far off."}, "notes": ["The gradients are for atoms at rest. Vzz is the tensor's principal value of largest size. A coupling is the size of eQVzz/h, for the isotope's tabulated quadrupole moment Q (Stone, IAEA, INDC(NDS)-0833, 2021). A site's number counts its element's sites in the structure's order.", "Spin–orbit coupling is left out, which can move the gradients at and beside Sn and Te. In our tests it moved some heavy elements' by next to nothing, and Bi's in Bi₂Se₃ by over half.", "The remaining notes are on the crystal's structure and ground state.", "With spin–orbit coupling a gap in r²SCAN+rVV10 is usually too narrow, so it needn't be nearer the real one than the gap without."], "caution": "The crystal's structure or ground state is in some doubt; see the notes after the results.", "structure": {"cell": {"a": 4.184, "c": 24.708}, "sites": [["Sn", "3a", 0, 0, 0], ["Ge", "3a", 0, 0, 0.1752], ["Te", "3a", 0, 0, 0.5974], ["Te", "3a", 0, 0, 0.7841]], "relaxed_in": "r²SCAN+rVV10", "starting_structure": "a calculated one from the Alexandria database"}, "values": {"sites": {"Sn": {"Vzz_1e21_V_per_m2": -6.5, "asymmetry": 0.0}, "Ge": {"Vzz_1e21_V_per_m2": -1.88, "asymmetry": 0.0, "Vzz_axis": "along c", "isotope": "73Ge", "quadrupole_coupling_size_MHz": 8.92, "highest_NQR_line_MHz": 1.49}, "Te1": {"Vzz_1e21_V_per_m2": -0.92, "asymmetry": 0.0}, "Te2": {"Vzz_1e21_V_per_m2": -9.79, "asymmetry": 0.0}}}, "ground_state": {"method": "r²SCAN+rVV10", "program": "dft", "energy_above_hull_meV_per_atom": 63, "magnetic_order": "none"}, "notes_on_the_results": {"notes": ["By Löwdin's projections, Ge's p orbital along the axis of Vzz holds 0.78 electrons, and the two across it 0.72 each on average. These counts move charge from anions to cations, so they compare only between sites with like neighbours, and to about 0.03 electron. In our tests an imbalance of under 0.2 electron followed the gradient poorly.", "The remaining notes are on the crystal's structure and ground state.", "Another structure of this formula, one from Alexandria in space group R-3m, lies 27 meV per atom below the crystal.", "In r²SCAN+rVV10, a gap as narrow as this crystal's is often half the real one, or less."]}, "run_times": {"this_property": ["r²SCAN+rVV10 single point with electric field gradients (4 atoms, 392 k-points): 9 s on 4 vCPUs (AMD EPYC).", "r²SCAN+rVV10 single point (4 atoms, 392 k-points): 15 s on 4 vCPUs (AMD EPYC).", "Together these used 96 vCPU-seconds."]}}